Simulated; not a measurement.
{"formula": "Cs2U2O7", "space_group": "C2/m", "property": "relaxed structure and formation energy", "method": {"name": "r²SCAN", "program": "dft", "known_error": "On compounds of Pa to Cm in our tests, with or without rVV10, it missed over 50 measured formation enthalpies by 0.07 to 0.08 eV per atom and 147 volumes by 2.2% on average."}, "notes": ["A learned potential took the relaxation's first steps, and DFT finished it. No distortion of lower symmetry was looked for, except any that an order of spins or orbitals brings, so the crystal may be unstable against one.", "The values with spin–orbit coupling rest on a further run, with no atom moved. All the others leave it out. With Pa to Cm we haven't tested the coupling's effect on the formation energy against measurement, and it can differ much between functionals and between programs.", "The hull is built from a list of measured and predicted phases of these elements, in the same method. Most of those were relaxed by a learned potential and then loosely by DFT, which in a few left the potential's cell as it was.", "In our tests the cohesive energies of Th to Cm missed by up to 1 eV per atom.", "A label such as O1 counts that element's sites, in the structure's order.", "The formation energy is relative to bcc Cs, α-U and O₂ molecules.", "The relaxed crystal is itself among the listed phases, one from the Materials Project.", "Uranium has no stable isotope, so this crystal is radioactive.", "Where empty 5f levels set the gap, that in r²SCAN can be far narrower than a hybrid functional's, and we haven't tested it against measurement.", "With spin–orbit coupling a gap in r²SCAN is usually too narrow, so it needn't be nearer the real one than the gap without."], "structure": {"cell": {"a": 14.574, "b": 4.338, "c": 7.552, "beta": 113.6}, "sites": [["Cs", "4i", 0.3977, 0, 0.5846], ["U", "4i", 0.1473, 0, 0.9917], ["O", "2a", 0, 0, 0], ["O", "4i", 0.089, 0, 0.7241], ["O", "4i", 0.1997, 0, 0.2591], ["O", "4i", 0.3094, 0, 0.0044]], "relaxed_in": "r²SCAN", "before_relaxation": {"source": "a calculated one from the Materials Project", "space_group": "C2/m", "cell": {"a": 14.548, "b": 4.32, "c": 7.573, "beta": 113.44}, "sites": [["Cs", "4i", 0.3971, 0, 0.5812], ["U", "4i", 0.1469, 0, 0.9919], ["O", "2a", 0, 0, 0], ["O", "4i", 0.0881, 0, 0.7239], ["O", "4i", 0.1994, 0, 0.2597], ["O", "4i", 0.3092, 0, 0.0043]]}}, "values": {"formation_energy_eV_per_atom": -3.031, "energy_above_hull_meV_per_atom": 7, "cohesive_energy_eV_per_atom": 5.96, "band_gap_eV": 1.93, "gap_is_direct": true, "least_direct_gap_eV": 1.93, "density_g_per_cm3": 6.48, "volume_Å3_per_atom": 19.89, "magnetic_order": "none", "formation_energy_with_spin_orbit_eV_per_atom": -3.061, "band_gap_with_spin_orbit_eV": 1.4, "least_direct_gap_with_spin_orbit_eV": 1.4, "dimensions_of_bonding": 3, "is_polar": false, "nearest_neighbours_Å": {"U–O": 1.85, "Cs–O": 2.95}, "neighbours": {"Cs": "9 O at 2.95 to 3.61 Å [1 more O at 3.87 Å]", "U": "6 O (2 at 1.85 and 4 at 2.17 to 2.33 Å, the nearest two 177° apart) [UO₆ octahedron, uneven bonds, angles 74 to 106°]", "O1": "2 U at 2.17 Å (180° apart) and 4 Cs at 3.61 Å", "O2": "1 U at 1.85 Å and 4 Cs (2 at 3.25 and 2 at 3.35 Å)", "O3": "1 U at 1.85 Å and 3 Cs (1 at 2.95 and 2 at 3.07 Å)", "O4": "3 U (2 at 2.26 and 1 at 2.33 Å)"}, "shortest_distances_of_other_pairs_Å": {"U–U": 3.66, "Cs–Cs": 3.68}, "lowest_mixture_of_other_formulas": [{"formula": "Cs4U5O17", "space_group": "Pbcn", "share_of_atoms": 0.788, "formation_energy_eV_per_atom": -3.082}, {"formula": "Cs2UO4", "space_group": "I4/mmm", "share_of_atoms": 0.212, "formation_energy_eV_per_atom": -2.839, "structure_is_from": "the Materials Project"}], "energy_above_that_mixture_meV_per_atom": 0}, "measured": ["Measured: formation enthalpy -3220 kJ/mol (298.15 K).", "Measured: formation enthalpy -3220.1 kJ/mol (single crystal, 298.15 K, recalculated with revised auxiliary data, solution calorimetry).", "Measured: formation enthalpy -3220 kJ/mol (298.15 K, evaluated selection from several discrepant measurements, solution calorimetry)."], "notes_on_the_results": {"notes": ["Through its 6 O, U shares edges with 2 U, and corners with 3 U (U–O–U 148 to 180°). That count leaves out Cs.", "The crystal lies 7 meV per atom above another structure of this formula, one built by analogy with a form of Ba₂U₂O₇, in space group Imma. That structure has a formation energy of −3.038 eV per atom and 18.8 Å³ per atom, and is listed with 22 atoms in its primitive cell. On its own mesh of k-points, that structure's gap is 2.2 eV in r²SCAN.", "No moments survive from a start with parallel spins.", "The band gap is direct, at Γ."]}, "run_times": {"relaxation_and_ground_state": ["r²SCAN single point, 3 runs (11 atoms): from 13 s (36 k-points) to 31 s (200 k-points) on 4 vCPUs (AMD EPYC), summing to 74 s.", "r²SCAN relaxation (11 atoms, 48 k-points, 6 steps): 37 s on 4 vCPUs (AMD EPYC).", "r²SCAN single point with band energies (11 atoms, 48 k-points, bands at 110 k-points): 9 s on 16 vCPUs (AMD EPYC).", "r²SCAN single point with band energies (11 atoms, 48 k-points, bands at 21 k-points): 17 s on 4 vCPUs (AMD EPYC).", "r²SCAN+SOC single point with band energies, 2 runs (11 atoms, 36 k-points): 21 s (bands at 10 k-points) and 1.8 min (with a search for the band edges over many further k-points) on 16 vCPUs (AMD EPYC).", "Together these used 46 vCPU-minutes."]}}